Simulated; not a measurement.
{"series": "O₂ molecules in amorphous In–Zn oxide (In:Zn = 2:1)", "what_changes": "the site", "about": "These values are gathered from the members' own records, and the series may have further members that aren't given here. A pair of members is compared in the methods that have both. The methods disagree on it if two put it in opposite orders, each by more than any stated margin, and it's otherwise too close to tell if one is within that margin. Signs are counted likewise. A percentage is null where the mean size is within the margin. Agreement between methods doesn't show that they're right.", "quantities": [{"quantity": "the barrier of the lowest hop found at charge 0 (O₂ moves to another place), in eV", "methods_and_checks": ["Plane-wave PAW DFT in our DFT code, in periodic amorphous cells of about 72 metal atoms that a learned potential quenched and r²SCAN relaxed. r²SCAN found the structures, and the hybrids are single points there. DD-PBE0 has 1/ε∞ of exact exchange, and HISS is a double range-separated hybrid. Each site is an O that was chosen beside its cell's widest void. \"HSE06, relaxed\" is no single point, but has each structure converged again in HSE06. At each charge DFT relaxed starting structures about the site. Where a first round of those gave a form of the wanted sort, with an even number of electrons, a learned potential proposed more. The lowest form of that sort was taken, which needn't be the lowest in the cell. Where hops were searched, it then settled, step by step, into any lower minimum that it reaches with its charge kept, either over less than 0.2 eV or, if that minimum is no hop away, by a way no higher than its lowest hop. The film wasn't annealed about it. The two added O stay bonded: as a molecule at 0, a superoxide at −1 and a peroxide at −2. Unlike other even forms, the molecule was relaxed with spin, as a triplet, and has to keep at least 1.4 of its spin of 2 on its own atoms. Two separate added O may lie lower, and so may the charge −4, as two oxide ions. The first starts lay within about 3.5 Å of the chosen O, and were followed wherever they relaxed to. No dispersion correction was added, which would lower a molecule's energy in the film. Its turning and rattling are treated as harmonic vibrations, which is crude in a wide void. A hop moves the defect by over 1.5 Å, or changes which anions are bonded to each other. It keeps its charge all the way, and in r²SCAN has a barrier back of at least 0.15 eV. Ways on which the charge leaves for a band weren't aimed at, and don't count. A hop may only cross the void that it's in, and leaving that can take several times as much, so the lowest doesn't show how mobile it is. It starts beside its cell's widest void, so the barriers to leaving that are probably higher than those between narrower places. Only the triplet's moves to other voids were aimed at, and at most sites only to those in which the molecule has at least 1.6 of its spin. That shuts out narrow voids, and any where it shares its spin with the film's O. A way counts if it keeps 1.4 at every minimum, though it may have less at a saddle. Splitting, or bonding to the film's O as a singlet, may be easier. A hop's barrier is r²SCAN's highest saddle over the start, with no zero-point energy or correction for images. Where it has several, those within 0.1 eV of that one were tested too, and some lower ones, as where its prefactor is large. Its rate adds the waiting time over any of them that lengthens the wait by a quarter or more in some method. An untested one may still be the slowest. A rate is along that one way, and counts no time in any minimum but the start. A hop's end may fall further. A single hop may be undone, so these aren't the activation energies of diffusion. A hop is a site's lowest of its sort in r²SCAN, even where the defect would sooner ionise. A site has no value where none of that sort was converged, and may have none where its search suggests a lower one, so those that have one needn't be typical. Nor has it one in a method in which the hop is shallow, with a filled level at its start or a counted saddle over the conduction edge or within 0.3 eV of it. Of a site's hops that end with the same sort of bonds among anions, only the lowest counts, and none does where a lower way was left unjoined. At 14 sites of seven such defects in two compositions, r²SCAN's search was repeated with about twice the starts and paths. Two, of F and Cl in an O's place, found lower starts and hadn't ended. Of the others' 14 lowest barriers, eight stayed within 0.05 eV, and six fell, by 3 to 23%, so a lower hop is often missed. Converged again in cells four times as large, in r²SCAN at the lower cutoff, 13 barriers moved by 0.06 eV (root mean square; 4% of their mean), and one of them by about 20%. Another, which moves 26 atoms, didn't converge there. At the same structures, 94 r²SCAN barriers, none of them O₂'s, differed in VASP by 0.05 eV (root mean square; 4% of their mean), and the oxide ion's by 9%. Against the RPA at the same structures, 131 barriers of F, Cl, N₂ and the oxide ion differed by 8% in r²SCAN, 4% in HSE06, 5% in DD-PBE0 and 14% in HISS (root mean squares, over their mean of 1.3 eV). These defects' prefactors weren't tested, and nor was the harmonic approximation. We know of no measured barrier or rate that is surely this defect's, so these values are unchecked."], "members": [{"member": "cell 1, site 114", "note": "With electrons at the conduction edge, in some method it may sooner change its charge.", "r²SCAN": 1.18, "HSE06": 1.3, "DD-PBE0": 1.29, "HISS": 1.28}, {"member": "cell 6, site 111", "note": "With electrons at the conduction edge, in some method it may sooner change its charge.", "r²SCAN": 0.82, "HSE06": 0.83, "DD-PBE0": 0.82, "HISS": 0.79, "HSE06, relaxed": 0.83}, {"member": "cell 8, site 117", "note": "With electrons at the conduction edge, in some method it may sooner change its charge.", "r²SCAN": 1.17, "HSE06": 0.99, "DD-PBE0": 0.99, "HISS": 0.89, "HSE06, relaxed": 1.0}], "agreement": {"margin": 0.05, "all methods": {"on_each_member's_sign": {"agree": 3, "disagree": 0}, "on_each_pair's_order": {"agree": 2, "disagree": 0, "too_close_to_tell": 1}}, "HSE06 against r²SCAN": {"on_each_member's_sign": {"agree": 3, "disagree": 0}, "on_each_pair's_order": {"agree": 2, "disagree": 0, "too_close_to_tell": 1}, "mean_difference": -0.0167, "mean_absolute_difference_as_percent_of_the_mean_size": 9.8, "mean_absolute_difference_in_changes_between_members_as_percent_of_their_mean_size": 83.3}, "DD-PBE0 against r²SCAN": {"on_each_member's_sign": {"agree": 3, "disagree": 0}, "on_each_pair's_order": {"agree": 2, "disagree": 0, "too_close_to_tell": 1}, "mean_difference": -0.0233, "mean_absolute_difference_as_percent_of_the_mean_size": 9.1, "mean_absolute_difference_in_changes_between_members_as_percent_of_their_mean_size": 80.6}, "HISS against r²SCAN": {"on_each_member's_sign": {"agree": 3, "disagree": 0}, "on_each_pair's_order": {"agree": 2, "disagree": 0, "too_close_to_tell": 1}, "mean_difference": -0.07, "mean_absolute_difference_as_percent_of_the_mean_size": 12.9, "mean_absolute_difference_in_changes_between_members_as_percent_of_their_mean_size": 105.6}, "HSE06, relaxed against r²SCAN": {"on_each_member's_sign": {"agree": 2, "disagree": 0}, "on_each_pair's_order": {"agree": 1, "disagree": 0}, "mean_difference": -0.08, "mean_absolute_difference_as_percent_of_the_mean_size": 9.0, "mean_absolute_difference_in_changes_between_members_as_percent_of_their_mean_size": 51.4}}}, {"quantity": "the level (0/−2) from the conduction edge, in eV", "methods_and_checks": ["Plane-wave PAW DFT in our DFT code, in periodic amorphous cells of about 72 metal atoms that a learned potential quenched and r²SCAN relaxed. r²SCAN found the structures, and the hybrids are single points there. DD-PBE0 has 1/ε∞ of exact exchange, and HISS is a double range-separated hybrid. Each site is an O that was chosen beside its cell's widest void. \"HSE06, relaxed\" is no single point, but has each structure converged again in HSE06. At each charge DFT relaxed starting structures about the site. Where a first round of those gave a form of the wanted sort, with an even number of electrons, a learned potential proposed more. The lowest form of that sort was taken, which needn't be the lowest in the cell. Where hops were searched, it then settled, step by step, into any lower minimum that it reaches with its charge kept, either over less than 0.2 eV or, if that minimum is no hop away, by a way no higher than its lowest hop. The film wasn't annealed about it. The two added O stay bonded: as a molecule at 0, a superoxide at −1 and a peroxide at −2. Unlike other even forms, the molecule was relaxed with spin, as a triplet, and has to keep at least 1.4 of its spin of 2 on its own atoms. Two separate added O may lie lower, and so may the charge −4, as two oxide ions. The first starts lay within about 3.5 Å of the chosen O, and were followed wherever they relaxed to. No dispersion correction was added, which would lower a molecule's energy in the film. Its turning and rattling are treated as harmonic vibrations, which is crude in a wide void. A formation energy has the Fermi level at the same method's conduction edge, counts O from ½O₂ at rest, and has Kumagai and Oba's correction for a charge's images. A level (q/q′) is the Fermi level at which those charges' lowest forms tie. Unless they say otherwise, levels are counted from the same method's conduction edge in the perfect cell, with its atoms at rest, so a positive one is in the band. The valence edge is that cell's highest filled level, and a level under it means that the holes would rather be in the band. Two charges' forms may lie at different places, and what is calculated from both then includes the energy of that move. A site that has no such form, as one that traps nothing, has no value. At 30 sites of ten such defects in three compositions, r²SCAN's search was repeated with up to twice the starts and other random shakes. Of their 55 forms, 51 kept their energy within 0.05 eV. The other four differed by 0.3 to 0.5 eV (20 to 35% of r²SCAN's mean gap), two each way, so a search can miss a lower form. In cells four times as large, relaxed again in r²SCAN at the lower cutoff and with no new search, 55 formation energies moved by 0.13 eV, and 39 levels by 0.12 (root mean squares; both about 9% of that gap). Those of charged added O, of two holes and of two trapped electrons moved by up to 0.5. At the same structures, 16 r²SCAN levels differed in VASP by 0.04 eV, and 47 formation energies by 0.08 (root mean squares; 3 and 6% of that gap). From each method's conduction edge, 27 two-electron levels of added O, and of N, F or Cl in an O's place, lay on average 0.60 eV higher in r²SCAN than in the RPA with G₀W₀'s edge, and 0.42 higher in HSE06 (20 and 14% of G₀W₀'s gap). DD-PBE0's and HISS's differed from the RPA's by 2 and 4% of it (root mean squares). No energy or level of this defect in an amorphous film was compared with a measurement, so those and their trends with composition are unchecked. We found no sound measured energy of a peroxide of In, Ga or Zn. In crystals, the enthalpies of making Li₂O₂, SrO₂ and BaO₂ from their metals' oxides and O₂ were compared with measured ones, at 298 K and with r²SCAN's harmonic modes. HSE06's were too high by 0.29 eV for each added O (a root mean square; 49% of their size), which misses our bar of 0.2 eV, DD-PBE0's by 49%, HISS's by 41% and r²SCAN's by 27%. HSE06's changes between metals were off by 17% of the measured changes, within our bar of 50%. HSE06's gap of amorphous InGaZnO₄ is 21% under measured ones, and DD-PBE0's and HISS's are 8 to 9% over."], "members": [{"member": "cell 1, site 114", "note": "One of its forms is shallow in r²SCAN.", "r²SCAN": -0.02, "HSE06": -0.13, "DD-PBE0": -0.42, "HISS": -0.54, "HSE06, relaxed": -0.17}, {"member": "cell 2, site 106", "note": "Its charges' forms lie 6.1 Å apart.", "r²SCAN": -0.53, "HSE06": -0.64, "DD-PBE0": -0.93, "HISS": -1.03}, {"member": "cell 3, site 95", "note": "Its charges' forms lie 5.2 Å apart.", "r²SCAN": -0.54, "HSE06": -0.71, "DD-PBE0": -1.0, "HISS": -1.17, "HSE06, relaxed": -0.72}, {"member": "cell 4, site 95", "note": "Its charges' forms lie 5.8 Å apart.", "r²SCAN": -0.11, "HSE06": -0.31, "DD-PBE0": -0.61, "HISS": -0.78, "HSE06, relaxed": -0.36}, {"member": "cell 5, site 146", "note": "Its charges' forms lie 5.3 Å apart.", "r²SCAN": -0.47, "HSE06": -0.76, "DD-PBE0": -1.05, "HISS": -1.31, "HSE06, relaxed": -0.76}, {"member": "cell 6, site 111", "note": "One of its forms is shallow in r²SCAN.", "r²SCAN": 0.0, "HSE06": -0.25, "DD-PBE0": -0.54, "HISS": -0.79, "HSE06, relaxed": -0.26}, {"member": "cell 7, site 121", "note": "Its charges' forms lie 2.8 Å apart.", "r²SCAN": -0.06, "HSE06": -0.27, "DD-PBE0": -0.56, "HISS": -0.76, "HSE06, relaxed": -0.29}, {"member": "cell 8, site 117", "note": "Its charges' forms lie 6.9 Å apart.", "r²SCAN": -0.31, "HSE06": -0.5, "DD-PBE0": -0.79, "HISS": -1.0, "HSE06, relaxed": -0.53}], "agreement": {"margin": 0.05, "all methods": {"on_each_member's_sign": {"agree": 6, "disagree": 0, "too_close_to_tell": 2}, "on_each_pair's_order": {"agree": 19, "disagree": 2, "too_close_to_tell": 7}}, "HSE06 against r²SCAN": {"on_each_member's_sign": {"agree": 6, "disagree": 0, "too_close_to_tell": 2}, "on_each_pair's_order": {"agree": 21, "disagree": 1, "too_close_to_tell": 6}, "mean_difference": -0.191, "mean_absolute_difference_as_percent_of_the_mean_size": 75.0, "mean_absolute_difference_in_changes_between_members_as_percent_of_their_mean_size": 26.9}, "DD-PBE0 against r²SCAN": {"on_each_member's_sign": {"agree": 6, "disagree": 0, "too_close_to_tell": 2}, "on_each_pair's_order": {"agree": 21, "disagree": 1, "too_close_to_tell": 6}, "mean_difference": -0.483, "mean_absolute_difference_as_percent_of_the_mean_size": 189.2, "mean_absolute_difference_in_changes_between_members_as_percent_of_their_mean_size": 27.1}, "HISS against r²SCAN": {"on_each_member's_sign": {"agree": 6, "disagree": 0, "too_close_to_tell": 2}, "on_each_pair's_order": {"agree": 19, "disagree": 2, "too_close_to_tell": 7}, "mean_difference": -0.667, "mean_absolute_difference_as_percent_of_the_mean_size": 261.8, "mean_absolute_difference_in_changes_between_members_as_percent_of_their_mean_size": 51.0}, "HSE06, relaxed against r²SCAN": {"on_each_member's_sign": {"agree": 5, "disagree": 0, "too_close_to_tell": 2}, "on_each_pair's_order": {"agree": 16, "disagree": 0, "too_close_to_tell": 5}, "mean_difference": -0.226, "mean_absolute_difference_as_percent_of_the_mean_size": 104.6, "mean_absolute_difference_in_changes_between_members_as_percent_of_their_mean_size": 22.0}}}, {"quantity": "the level (0/−1) from the conduction edge, in eV", "methods_and_checks": ["Plane-wave PAW DFT in our DFT code, in periodic amorphous cells of about 72 metal atoms that a learned potential quenched and r²SCAN relaxed. r²SCAN found the structures, and the hybrids are single points there. DD-PBE0 has 1/ε∞ of exact exchange, and HISS is a double range-separated hybrid. Each site is an O that was chosen beside its cell's widest void. \"HSE06, relaxed\" is no single point, but has each structure converged again in HSE06. At each charge DFT relaxed starting structures about the site. Where a first round of those gave a form of the wanted sort, with an even number of electrons, a learned potential proposed more. The lowest form of that sort was taken, which needn't be the lowest in the cell. Where hops were searched, it then settled, step by step, into any lower minimum that it reaches with its charge kept, either over less than 0.2 eV or, if that minimum is no hop away, by a way no higher than its lowest hop. The film wasn't annealed about it. The two added O stay bonded: as a molecule at 0, a superoxide at −1 and a peroxide at −2. Unlike other even forms, the molecule was relaxed with spin, as a triplet, and has to keep at least 1.4 of its spin of 2 on its own atoms. Two separate added O may lie lower, and so may the charge −4, as two oxide ions. The first starts lay within about 3.5 Å of the chosen O, and were followed wherever they relaxed to. No dispersion correction was added, which would lower a molecule's energy in the film. Its turning and rattling are treated as harmonic vibrations, which is crude in a wide void. A formation energy has the Fermi level at the same method's conduction edge, counts O from ½O₂ at rest, and has Kumagai and Oba's correction for a charge's images. A level (q/q′) is the Fermi level at which those charges' lowest forms tie. Unless they say otherwise, levels are counted from the same method's conduction edge in the perfect cell, with its atoms at rest, so a positive one is in the band. The valence edge is that cell's highest filled level, and a level under it means that the holes would rather be in the band. Two charges' forms may lie at different places, and what is calculated from both then includes the energy of that move. A site that has no such form, as one that traps nothing, has no value. At 30 sites of ten such defects in three compositions, r²SCAN's search was repeated with up to twice the starts and other random shakes. Of their 55 forms, 51 kept their energy within 0.05 eV. The other four differed by 0.3 to 0.5 eV (20 to 35% of r²SCAN's mean gap), two each way, so a search can miss a lower form. In cells four times as large, relaxed again in r²SCAN at the lower cutoff and with no new search, 55 formation energies moved by 0.13 eV, and 39 levels by 0.12 (root mean squares; both about 9% of that gap). Those of charged added O, of two holes and of two trapped electrons moved by up to 0.5. At the same structures, 16 r²SCAN levels differed in VASP by 0.04 eV, and 47 formation energies by 0.08 (root mean squares; 3 and 6% of that gap). From each method's conduction edge, 27 two-electron levels of added O, and of N, F or Cl in an O's place, lay on average 0.60 eV higher in r²SCAN than in the RPA with G₀W₀'s edge, and 0.42 higher in HSE06 (20 and 14% of G₀W₀'s gap). DD-PBE0's and HISS's differed from the RPA's by 2 and 4% of it (root mean squares). No energy or level of this defect in an amorphous film was compared with a measurement, so those and their trends with composition are unchecked. We found no sound measured energy of a peroxide of In, Ga or Zn. In crystals, the enthalpies of making Li₂O₂, SrO₂ and BaO₂ from their metals' oxides and O₂ were compared with measured ones, at 298 K and with r²SCAN's harmonic modes. HSE06's were too high by 0.29 eV for each added O (a root mean square; 49% of their size), which misses our bar of 0.2 eV, DD-PBE0's by 49%, HISS's by 41% and r²SCAN's by 27%. HSE06's changes between metals were off by 17% of the measured changes, within our bar of 50%. HSE06's gap of amorphous InGaZnO₄ is 21% under measured ones, and DD-PBE0's and HISS's are 8 to 9% over."], "members": [{"member": "cell 1, site 114", "r²SCAN": -0.46, "HSE06": -0.59, "DD-PBE0": -0.89, "HISS": -1.06, "HSE06, relaxed": -0.64}, {"member": "cell 2, site 106", "note": "Its charges' forms lie 5.8 Å apart.", "r²SCAN": -0.67, "HSE06": -0.75, "DD-PBE0": -1.05, "HISS": -1.12}, {"member": "cell 3, site 95", "note": "Its charges' forms lie 5.2 Å apart.", "r²SCAN": -0.64, "HSE06": -0.85, "DD-PBE0": -1.15, "HISS": -1.33, "HSE06, relaxed": -0.84}, {"member": "cell 4, site 95", "note": "One of its forms is shallow in r²SCAN.", "r²SCAN": 0.09, "HSE06": -0.17, "DD-PBE0": -0.46, "HISS": -0.7, "HSE06, relaxed": -0.21}, {"member": "cell 5, site 146", "note": "Its charges' forms lie 5.2 Å apart.", "r²SCAN": -0.51, "HSE06": -0.79, "DD-PBE0": -1.08, "HISS": -1.39, "HSE06, relaxed": -0.87}, {"member": "cell 6, site 111", "r²SCAN": -0.2, "HSE06": -0.54, "DD-PBE0": -0.83, "HISS": -1.17, "HSE06, relaxed": -0.54}, {"member": "cell 7, site 121", "note": "One of its forms is shallow in r²SCAN.", "r²SCAN": -0.04, "HSE06": -0.29, "DD-PBE0": -0.58, "HISS": -0.74, "HSE06, relaxed": -0.3}, {"member": "cell 8, site 117", "note": "Its charges' forms lie 6.8 Å apart.", "r²SCAN": -0.5, "HSE06": -0.8, "DD-PBE0": -1.09, "HISS": -1.4, "HSE06, relaxed": -0.83}], "agreement": {"margin": 0.05, "all methods": {"on_each_member's_sign": {"agree": 6, "disagree": 1, "too_close_to_tell": 1}, "on_each_pair's_order": {"agree": 17, "disagree": 5, "too_close_to_tell": 6}}, "HSE06 against r²SCAN": {"on_each_member's_sign": {"agree": 6, "disagree": 1, "too_close_to_tell": 1}, "on_each_pair's_order": {"agree": 20, "disagree": 0, "too_close_to_tell": 8}, "mean_difference": -0.231, "mean_absolute_difference_as_percent_of_the_mean_size": 59.5, "mean_absolute_difference_in_changes_between_members_as_percent_of_their_mean_size": 31.1}, "DD-PBE0 against r²SCAN": {"on_each_member's_sign": {"agree": 6, "disagree": 1, "too_close_to_tell": 1}, "on_each_pair's_order": {"agree": 22, "disagree": 0, "too_close_to_tell": 6}, "mean_difference": -0.525, "mean_absolute_difference_as_percent_of_the_mean_size": 135.0, "mean_absolute_difference_in_changes_between_members_as_percent_of_their_mean_size": 29.5}, "HISS against r²SCAN": {"on_each_member's_sign": {"agree": 6, "disagree": 1, "too_close_to_tell": 1}, "on_each_pair's_order": {"agree": 17, "disagree": 5, "too_close_to_tell": 6}, "mean_difference": -0.747, "mean_absolute_difference_as_percent_of_the_mean_size": 192.3, "mean_absolute_difference_in_changes_between_members_as_percent_of_their_mean_size": 62.4}, "HSE06, relaxed against r²SCAN": {"on_each_member's_sign": {"agree": 5, "disagree": 1, "too_close_to_tell": 1}, "on_each_pair's_order": {"agree": 16, "disagree": 0, "too_close_to_tell": 5}, "mean_difference": -0.281, "mean_absolute_difference_as_percent_of_the_mean_size": 80.7, "mean_absolute_difference_in_changes_between_members_as_percent_of_their_mean_size": 25.9}}}, {"quantity": "the level (−1/−2) from the conduction edge, in eV", "methods_and_checks": ["Plane-wave PAW DFT in our DFT code, in periodic amorphous cells of about 72 metal atoms that a learned potential quenched and r²SCAN relaxed. r²SCAN found the structures, and the hybrids are single points there. DD-PBE0 has 1/ε∞ of exact exchange, and HISS is a double range-separated hybrid. Each site is an O that was chosen beside its cell's widest void. \"HSE06, relaxed\" is no single point, but has each structure converged again in HSE06. At each charge DFT relaxed starting structures about the site. Where a first round of those gave a form of the wanted sort, with an even number of electrons, a learned potential proposed more. The lowest form of that sort was taken, which needn't be the lowest in the cell. Where hops were searched, it then settled, step by step, into any lower minimum that it reaches with its charge kept, either over less than 0.2 eV or, if that minimum is no hop away, by a way no higher than its lowest hop. The film wasn't annealed about it. The two added O stay bonded: as a molecule at 0, a superoxide at −1 and a peroxide at −2. Unlike other even forms, the molecule was relaxed with spin, as a triplet, and has to keep at least 1.4 of its spin of 2 on its own atoms. Two separate added O may lie lower, and so may the charge −4, as two oxide ions. The first starts lay within about 3.5 Å of the chosen O, and were followed wherever they relaxed to. No dispersion correction was added, which would lower a molecule's energy in the film. Its turning and rattling are treated as harmonic vibrations, which is crude in a wide void. A formation energy has the Fermi level at the same method's conduction edge, counts O from ½O₂ at rest, and has Kumagai and Oba's correction for a charge's images. A level (q/q′) is the Fermi level at which those charges' lowest forms tie. Unless they say otherwise, levels are counted from the same method's conduction edge in the perfect cell, with its atoms at rest, so a positive one is in the band. The valence edge is that cell's highest filled level, and a level under it means that the holes would rather be in the band. Two charges' forms may lie at different places, and what is calculated from both then includes the energy of that move. A site that has no such form, as one that traps nothing, has no value. At 30 sites of ten such defects in three compositions, r²SCAN's search was repeated with up to twice the starts and other random shakes. Of their 55 forms, 51 kept their energy within 0.05 eV. The other four differed by 0.3 to 0.5 eV (20 to 35% of r²SCAN's mean gap), two each way, so a search can miss a lower form. In cells four times as large, relaxed again in r²SCAN at the lower cutoff and with no new search, 55 formation energies moved by 0.13 eV, and 39 levels by 0.12 (root mean squares; both about 9% of that gap). Those of charged added O, of two holes and of two trapped electrons moved by up to 0.5. At the same structures, 16 r²SCAN levels differed in VASP by 0.04 eV, and 47 formation energies by 0.08 (root mean squares; 3 and 6% of that gap). From each method's conduction edge, 27 two-electron levels of added O, and of N, F or Cl in an O's place, lay on average 0.60 eV higher in r²SCAN than in the RPA with G₀W₀'s edge, and 0.42 higher in HSE06 (20 and 14% of G₀W₀'s gap). DD-PBE0's and HISS's differed from the RPA's by 2 and 4% of it (root mean squares). No energy or level of this defect in an amorphous film was compared with a measurement, so those and their trends with composition are unchecked. We found no sound measured energy of a peroxide of In, Ga or Zn. In crystals, the enthalpies of making Li₂O₂, SrO₂ and BaO₂ from their metals' oxides and O₂ were compared with measured ones, at 298 K and with r²SCAN's harmonic modes. HSE06's were too high by 0.29 eV for each added O (a root mean square; 49% of their size), which misses our bar of 0.2 eV, DD-PBE0's by 49%, HISS's by 41% and r²SCAN's by 27%. HSE06's changes between metals were off by 17% of the measured changes, within our bar of 50%. HSE06's gap of amorphous InGaZnO₄ is 21% under measured ones, and DD-PBE0's and HISS's are 8 to 9% over."], "members": [{"member": "cell 1, site 114", "note": "One of its forms is shallow in r²SCAN.", "r²SCAN": 0.42, "HSE06": 0.34, "DD-PBE0": 0.05, "HISS": -0.02, "HSE06, relaxed": 0.29}, {"member": "cell 2, site 106", "r²SCAN": -0.39, "HSE06": -0.53, "DD-PBE0": -0.82, "HISS": -0.93}, {"member": "cell 3, site 95", "r²SCAN": -0.43, "HSE06": -0.57, "DD-PBE0": -0.86, "HISS": -1.01, "HSE06, relaxed": -0.6}, {"member": "cell 4, site 95", "note": "Its charges' forms lie 5.9 Å apart. One of its forms is shallow in r²SCAN.", "r²SCAN": -0.31, "HSE06": -0.46, "DD-PBE0": -0.75, "HISS": -0.87, "HSE06, relaxed": -0.52}, {"member": "cell 5, site 146", "r²SCAN": -0.43, "HSE06": -0.73, "DD-PBE0": -1.03, "HISS": -1.24, "HSE06, relaxed": -0.65}, {"member": "cell 6, site 111", "note": "One of its forms is shallow in r²SCAN.", "r²SCAN": 0.2, "HSE06": 0.04, "DD-PBE0": -0.24, "HISS": -0.4, "HSE06, relaxed": 0.02}, {"member": "cell 7, site 121", "note": "Its charges' forms lie 3.0 Å apart. One of its forms is shallow in r²SCAN.", "r²SCAN": -0.07, "HSE06": -0.25, "DD-PBE0": -0.53, "HISS": -0.78, "HSE06, relaxed": -0.28}, {"member": "cell 8, site 117", "r²SCAN": -0.12, "HSE06": -0.2, "DD-PBE0": -0.49, "HISS": -0.61, "HSE06, relaxed": -0.24}], "agreement": {"margin": 0.05, "all methods": {"on_each_member's_sign": {"agree": 6, "disagree": 1, "too_close_to_tell": 1}, "on_each_pair's_order": {"agree": 24, "disagree": 0, "too_close_to_tell": 4}}, "HSE06 against r²SCAN": {"on_each_member's_sign": {"agree": 7, "disagree": 0, "too_close_to_tell": 1}, "on_each_pair's_order": {"agree": 24, "disagree": 0, "too_close_to_tell": 4}, "mean_difference": -0.154, "mean_absolute_difference_as_percent_of_the_mean_size": 51.9, "mean_absolute_difference_in_changes_between_members_as_percent_of_their_mean_size": 20.6}, "DD-PBE0 against r²SCAN": {"on_each_member's_sign": {"agree": 6, "disagree": 1, "too_close_to_tell": 1}, "on_each_pair's_order": {"agree": 24, "disagree": 0, "too_close_to_tell": 4}, "mean_difference": -0.443, "mean_absolute_difference_as_percent_of_the_mean_size": 149.4, "mean_absolute_difference_in_changes_between_members_as_percent_of_their_mean_size": 20.5}, "HISS against r²SCAN": {"on_each_member's_sign": {"agree": 6, "disagree": 1, "too_close_to_tell": 1}, "on_each_pair's_order": {"agree": 24, "disagree": 0, "too_close_to_tell": 4}, "mean_difference": -0.591, "mean_absolute_difference_as_percent_of_the_mean_size": 199.6, "mean_absolute_difference_in_changes_between_members_as_percent_of_their_mean_size": 38.0}, "HSE06, relaxed against r²SCAN": {"on_each_member's_sign": {"agree": 6, "disagree": 0, "too_close_to_tell": 1}, "on_each_pair's_order": {"agree": 19, "disagree": 0, "too_close_to_tell": 2}, "mean_difference": -0.177, "mean_absolute_difference_as_percent_of_the_mean_size": 62.6, "mean_absolute_difference_in_changes_between_members_as_percent_of_their_mean_size": 12.3}}}, {"quantity": "the correlation energy U, which is the second electron's level less the first's, in eV"}, {"quantity": "the formation energy at charge 0, in eV", "methods_and_checks": ["Plane-wave PAW DFT in our DFT code, in periodic amorphous cells of about 72 metal atoms that a learned potential quenched and r²SCAN relaxed. r²SCAN found the structures, and the hybrids are single points there. DD-PBE0 has 1/ε∞ of exact exchange, and HISS is a double range-separated hybrid. Each site is an O that was chosen beside its cell's widest void. \"HSE06, relaxed\" is no single point, but has each structure converged again in HSE06. At each charge DFT relaxed starting structures about the site. Where a first round of those gave a form of the wanted sort, with an even number of electrons, a learned potential proposed more. The lowest form of that sort was taken, which needn't be the lowest in the cell. Where hops were searched, it then settled, step by step, into any lower minimum that it reaches with its charge kept, either over less than 0.2 eV or, if that minimum is no hop away, by a way no higher than its lowest hop. The film wasn't annealed about it. The two added O stay bonded: as a molecule at 0, a superoxide at −1 and a peroxide at −2. Unlike other even forms, the molecule was relaxed with spin, as a triplet, and has to keep at least 1.4 of its spin of 2 on its own atoms. Two separate added O may lie lower, and so may the charge −4, as two oxide ions. The first starts lay within about 3.5 Å of the chosen O, and were followed wherever they relaxed to. No dispersion correction was added, which would lower a molecule's energy in the film. Its turning and rattling are treated as harmonic vibrations, which is crude in a wide void. A formation energy has the Fermi level at the same method's conduction edge, counts O from ½O₂ at rest, and has Kumagai and Oba's correction for a charge's images. A level (q/q′) is the Fermi level at which those charges' lowest forms tie. Unless they say otherwise, levels are counted from the same method's conduction edge in the perfect cell, with its atoms at rest, so a positive one is in the band. The valence edge is that cell's highest filled level, and a level under it means that the holes would rather be in the band. Two charges' forms may lie at different places, and what is calculated from both then includes the energy of that move. A site that has no such form, as one that traps nothing, has no value. At 30 sites of ten such defects in three compositions, r²SCAN's search was repeated with up to twice the starts and other random shakes. Of their 55 forms, 51 kept their energy within 0.05 eV. The other four differed by 0.3 to 0.5 eV (20 to 35% of r²SCAN's mean gap), two each way, so a search can miss a lower form. In cells four times as large, relaxed again in r²SCAN at the lower cutoff and with no new search, 55 formation energies moved by 0.13 eV, and 39 levels by 0.12 (root mean squares; both about 9% of that gap). Those of charged added O, of two holes and of two trapped electrons moved by up to 0.5. At the same structures, 16 r²SCAN levels differed in VASP by 0.04 eV, and 47 formation energies by 0.08 (root mean squares; 3 and 6% of that gap). From each method's conduction edge, 27 two-electron levels of added O, and of N, F or Cl in an O's place, lay on average 0.60 eV higher in r²SCAN than in the RPA with G₀W₀'s edge, and 0.42 higher in HSE06 (20 and 14% of G₀W₀'s gap). DD-PBE0's and HISS's differed from the RPA's by 2 and 4% of it (root mean squares). No energy or level of this defect in an amorphous film was compared with a measurement, so those and their trends with composition are unchecked. We found no sound measured energy of a peroxide of In, Ga or Zn. In crystals, the enthalpies of making Li₂O₂, SrO₂ and BaO₂ from their metals' oxides and O₂ were compared with measured ones, at 298 K and with r²SCAN's harmonic modes. HSE06's were too high by 0.29 eV for each added O (a root mean square; 49% of their size), which misses our bar of 0.2 eV, DD-PBE0's by 49%, HISS's by 41% and r²SCAN's by 27%. HSE06's changes between metals were off by 17% of the measured changes, within our bar of 50%. HSE06's gap of amorphous InGaZnO₄ is 21% under measured ones, and DD-PBE0's and HISS's are 8 to 9% over."], "members": [{"member": "cell 1, site 114", "r²SCAN": 0.17, "HSE06": 0.59, "DD-PBE0": 0.58, "HISS": 0.49, "HSE06, relaxed": 0.56}, {"member": "cell 2, site 106", "r²SCAN": 0.88, "HSE06": 1.22, "DD-PBE0": 1.21, "HISS": 0.97, "HSE06, relaxed": 1.26}, {"member": "cell 3, site 95", "r²SCAN": 0.77, "HSE06": 1.32, "DD-PBE0": 1.31, "HISS": 1.25, "HSE06, relaxed": 1.26}, {"member": "cell 4, site 95", "r²SCAN": 0.9, "HSE06": 1.45, "DD-PBE0": 1.43, "HISS": 1.34, "HSE06, relaxed": 1.44}, {"member": "cell 5, site 146", "r²SCAN": 0.81, "HSE06": 1.47, "DD-PBE0": 1.45, "HISS": 1.44, "HSE06, relaxed": 1.4}, {"member": "cell 6, site 111", "r²SCAN": 1.15, "HSE06": 1.69, "DD-PBE0": 1.68, "HISS": 1.65, "HSE06, relaxed": 1.63}, {"member": "cell 7, site 121", "r²SCAN": 0.69, "HSE06": 1.23, "DD-PBE0": 1.21, "HISS": 1.14, "HSE06, relaxed": 1.19}, {"member": "cell 8, site 117", "r²SCAN": 1.03, "HSE06": 1.57, "DD-PBE0": 1.55, "HISS": 1.53, "HSE06, relaxed": 1.54}], "agreement": {"margin": 0.05, "all methods": {"on_each_member's_sign": {"agree": 8, "disagree": 0}, "on_each_pair's_order": {"agree": 22, "disagree": 4, "too_close_to_tell": 2}}, "HSE06 against r²SCAN": {"on_each_member's_sign": {"agree": 8, "disagree": 0}, "on_each_pair's_order": {"agree": 22, "disagree": 2, "too_close_to_tell": 4}, "mean_difference": 0.517, "mean_absolute_difference_as_percent_of_the_mean_size": 64.7, "mean_absolute_difference_in_changes_between_members_as_percent_of_their_mean_size": 32.4}, "DD-PBE0 against r²SCAN": {"on_each_member's_sign": {"agree": 8, "disagree": 0}, "on_each_pair's_order": {"agree": 22, "disagree": 2, "too_close_to_tell": 4}, "mean_difference": 0.502, "mean_absolute_difference_as_percent_of_the_mean_size": 62.8, "mean_absolute_difference_in_changes_between_members_as_percent_of_their_mean_size": 31.7}, "HISS against r²SCAN": {"on_each_member's_sign": {"agree": 8, "disagree": 0}, "on_each_pair's_order": {"agree": 22, "disagree": 4, "too_close_to_tell": 2}, "mean_difference": 0.426, "mean_absolute_difference_as_percent_of_the_mean_size": 53.3, "mean_absolute_difference_in_changes_between_members_as_percent_of_their_mean_size": 54.2}, "HSE06, relaxed against r²SCAN": {"on_each_member's_sign": {"agree": 8, "disagree": 0}, "on_each_pair's_order": {"agree": 23, "disagree": 1, "too_close_to_tell": 4}, "mean_difference": 0.485, "mean_absolute_difference_as_percent_of_the_mean_size": 60.6, "mean_absolute_difference_in_changes_between_members_as_percent_of_their_mean_size": 25.7}}}, {"quantity": "the formation energy at charge −1, in eV", "methods_and_checks": ["Plane-wave PAW DFT in our DFT code, in periodic amorphous cells of about 72 metal atoms that a learned potential quenched and r²SCAN relaxed. r²SCAN found the structures, and the hybrids are single points there. DD-PBE0 has 1/ε∞ of exact exchange, and HISS is a double range-separated hybrid. Each site is an O that was chosen beside its cell's widest void. \"HSE06, relaxed\" is no single point, but has each structure converged again in HSE06. At each charge DFT relaxed starting structures about the site. Where a first round of those gave a form of the wanted sort, with an even number of electrons, a learned potential proposed more. The lowest form of that sort was taken, which needn't be the lowest in the cell. Where hops were searched, it then settled, step by step, into any lower minimum that it reaches with its charge kept, either over less than 0.2 eV or, if that minimum is no hop away, by a way no higher than its lowest hop. The film wasn't annealed about it. The two added O stay bonded: as a molecule at 0, a superoxide at −1 and a peroxide at −2. Unlike other even forms, the molecule was relaxed with spin, as a triplet, and has to keep at least 1.4 of its spin of 2 on its own atoms. Two separate added O may lie lower, and so may the charge −4, as two oxide ions. The first starts lay within about 3.5 Å of the chosen O, and were followed wherever they relaxed to. No dispersion correction was added, which would lower a molecule's energy in the film. Its turning and rattling are treated as harmonic vibrations, which is crude in a wide void. A formation energy has the Fermi level at the same method's conduction edge, counts O from ½O₂ at rest, and has Kumagai and Oba's correction for a charge's images. A level (q/q′) is the Fermi level at which those charges' lowest forms tie. Unless they say otherwise, levels are counted from the same method's conduction edge in the perfect cell, with its atoms at rest, so a positive one is in the band. The valence edge is that cell's highest filled level, and a level under it means that the holes would rather be in the band. Two charges' forms may lie at different places, and what is calculated from both then includes the energy of that move. A site that has no such form, as one that traps nothing, has no value. At 30 sites of ten such defects in three compositions, r²SCAN's search was repeated with up to twice the starts and other random shakes. Of their 55 forms, 51 kept their energy within 0.05 eV. The other four differed by 0.3 to 0.5 eV (20 to 35% of r²SCAN's mean gap), two each way, so a search can miss a lower form. In cells four times as large, relaxed again in r²SCAN at the lower cutoff and with no new search, 55 formation energies moved by 0.13 eV, and 39 levels by 0.12 (root mean squares; both about 9% of that gap). Those of charged added O, of two holes and of two trapped electrons moved by up to 0.5. At the same structures, 16 r²SCAN levels differed in VASP by 0.04 eV, and 47 formation energies by 0.08 (root mean squares; 3 and 6% of that gap). From each method's conduction edge, 27 two-electron levels of added O, and of N, F or Cl in an O's place, lay on average 0.60 eV higher in r²SCAN than in the RPA with G₀W₀'s edge, and 0.42 higher in HSE06 (20 and 14% of G₀W₀'s gap). DD-PBE0's and HISS's differed from the RPA's by 2 and 4% of it (root mean squares). No energy or level of this defect in an amorphous film was compared with a measurement, so those and their trends with composition are unchecked. We found no sound measured energy of a peroxide of In, Ga or Zn. In crystals, the enthalpies of making Li₂O₂, SrO₂ and BaO₂ from their metals' oxides and O₂ were compared with measured ones, at 298 K and with r²SCAN's harmonic modes. HSE06's were too high by 0.29 eV for each added O (a root mean square; 49% of their size), which misses our bar of 0.2 eV, DD-PBE0's by 49%, HISS's by 41% and r²SCAN's by 27%. HSE06's changes between metals were off by 17% of the measured changes, within our bar of 50%. HSE06's gap of amorphous InGaZnO₄ is 21% under measured ones, and DD-PBE0's and HISS's are 8 to 9% over."], "members": [{"member": "cell 1, site 114", "r²SCAN": -0.29, "HSE06": -0.01, "DD-PBE0": -0.31, "HISS": -0.57, "HSE06, relaxed": -0.08}, {"member": "cell 2, site 106", "r²SCAN": 0.21, "HSE06": 0.46, "DD-PBE0": 0.16, "HISS": -0.16}, {"member": "cell 3, site 95", "r²SCAN": 0.13, "HSE06": 0.47, "DD-PBE0": 0.16, "HISS": -0.08, "HSE06, relaxed": 0.42}, {"member": "cell 4, site 95", "note": "One of its forms is shallow in r²SCAN.", "r²SCAN": 0.99, "HSE06": 1.28, "DD-PBE0": 0.97, "HISS": 0.64, "HSE06, relaxed": 1.23}, {"member": "cell 5, site 146", "r²SCAN": 0.3, "HSE06": 0.67, "DD-PBE0": 0.38, "HISS": 0.06, "HSE06, relaxed": 0.53}, {"member": "cell 6, site 111", "r²SCAN": 0.95, "HSE06": 1.15, "DD-PBE0": 0.85, "HISS": 0.47, "HSE06, relaxed": 1.09}, {"member": "cell 7, site 121", "note": "One of its forms is shallow in r²SCAN.", "r²SCAN": 0.64, "HSE06": 0.94, "DD-PBE0": 0.64, "HISS": 0.4, "HSE06, relaxed": 0.88}, {"member": "cell 8, site 117", "r²SCAN": 0.53, "HSE06": 0.76, "DD-PBE0": 0.46, "HISS": 0.14, "HSE06, relaxed": 0.71}], "agreement": {"margin": 0.05, "all methods": {"on_each_member's_sign": {"agree": 5, "disagree": 2, "too_close_to_tell": 1}, "on_each_pair's_order": {"agree": 26, "disagree": 1, "too_close_to_tell": 1}}, "HSE06 against r²SCAN": {"on_each_member's_sign": {"agree": 7, "disagree": 0, "too_close_to_tell": 1}, "on_each_pair's_order": {"agree": 26, "disagree": 0, "too_close_to_tell": 2}, "mean_difference": 0.282, "mean_absolute_difference_as_percent_of_the_mean_size": 55.9, "mean_absolute_difference_in_changes_between_members_as_percent_of_their_mean_size": 13.0}, "DD-PBE0 against r²SCAN": {"on_each_member's_sign": {"agree": 8, "disagree": 0}, "on_each_pair's_order": {"agree": 26, "disagree": 0, "too_close_to_tell": 2}, "mean_difference": -0.0187, "mean_absolute_difference_as_percent_of_the_mean_size": 9.2, "mean_absolute_difference_in_changes_between_members_as_percent_of_their_mean_size": 13.1}, "HISS against r²SCAN": {"on_each_member's_sign": {"agree": 6, "disagree": 2}, "on_each_pair's_order": {"agree": 26, "disagree": 1, "too_close_to_tell": 1}, "mean_difference": -0.32, "mean_absolute_difference_as_percent_of_the_mean_size": 63.4, "mean_absolute_difference_in_changes_between_members_as_percent_of_their_mean_size": 21.3}, "HSE06, relaxed against r²SCAN": {"on_each_member's_sign": {"agree": 7, "disagree": 0}, "on_each_pair's_order": {"agree": 20, "disagree": 0, "too_close_to_tell": 1}, "mean_difference": 0.219, "mean_absolute_difference_as_percent_of_the_mean_size": 39.9, "mean_absolute_difference_in_changes_between_members_as_percent_of_their_mean_size": 10.3}}}, {"quantity": "the formation energy at charge −2, in eV", "methods_and_checks": ["Plane-wave PAW DFT in our DFT code, in periodic amorphous cells of about 72 metal atoms that a learned potential quenched and r²SCAN relaxed. r²SCAN found the structures, and the hybrids are single points there. DD-PBE0 has 1/ε∞ of exact exchange, and HISS is a double range-separated hybrid. Each site is an O that was chosen beside its cell's widest void. \"HSE06, relaxed\" is no single point, but has each structure converged again in HSE06. At each charge DFT relaxed starting structures about the site. Where a first round of those gave a form of the wanted sort, with an even number of electrons, a learned potential proposed more. The lowest form of that sort was taken, which needn't be the lowest in the cell. Where hops were searched, it then settled, step by step, into any lower minimum that it reaches with its charge kept, either over less than 0.2 eV or, if that minimum is no hop away, by a way no higher than its lowest hop. The film wasn't annealed about it. The two added O stay bonded: as a molecule at 0, a superoxide at −1 and a peroxide at −2. Unlike other even forms, the molecule was relaxed with spin, as a triplet, and has to keep at least 1.4 of its spin of 2 on its own atoms. Two separate added O may lie lower, and so may the charge −4, as two oxide ions. The first starts lay within about 3.5 Å of the chosen O, and were followed wherever they relaxed to. No dispersion correction was added, which would lower a molecule's energy in the film. Its turning and rattling are treated as harmonic vibrations, which is crude in a wide void. A formation energy has the Fermi level at the same method's conduction edge, counts O from ½O₂ at rest, and has Kumagai and Oba's correction for a charge's images. A level (q/q′) is the Fermi level at which those charges' lowest forms tie. Unless they say otherwise, levels are counted from the same method's conduction edge in the perfect cell, with its atoms at rest, so a positive one is in the band. The valence edge is that cell's highest filled level, and a level under it means that the holes would rather be in the band. Two charges' forms may lie at different places, and what is calculated from both then includes the energy of that move. A site that has no such form, as one that traps nothing, has no value. At 30 sites of ten such defects in three compositions, r²SCAN's search was repeated with up to twice the starts and other random shakes. Of their 55 forms, 51 kept their energy within 0.05 eV. The other four differed by 0.3 to 0.5 eV (20 to 35% of r²SCAN's mean gap), two each way, so a search can miss a lower form. In cells four times as large, relaxed again in r²SCAN at the lower cutoff and with no new search, 55 formation energies moved by 0.13 eV, and 39 levels by 0.12 (root mean squares; both about 9% of that gap). Those of charged added O, of two holes and of two trapped electrons moved by up to 0.5. At the same structures, 16 r²SCAN levels differed in VASP by 0.04 eV, and 47 formation energies by 0.08 (root mean squares; 3 and 6% of that gap). From each method's conduction edge, 27 two-electron levels of added O, and of N, F or Cl in an O's place, lay on average 0.60 eV higher in r²SCAN than in the RPA with G₀W₀'s edge, and 0.42 higher in HSE06 (20 and 14% of G₀W₀'s gap). DD-PBE0's and HISS's differed from the RPA's by 2 and 4% of it (root mean squares). No energy or level of this defect in an amorphous film was compared with a measurement, so those and their trends with composition are unchecked. We found no sound measured energy of a peroxide of In, Ga or Zn. In crystals, the enthalpies of making Li₂O₂, SrO₂ and BaO₂ from their metals' oxides and O₂ were compared with measured ones, at 298 K and with r²SCAN's harmonic modes. HSE06's were too high by 0.29 eV for each added O (a root mean square; 49% of their size), which misses our bar of 0.2 eV, DD-PBE0's by 49%, HISS's by 41% and r²SCAN's by 27%. HSE06's changes between metals were off by 17% of the measured changes, within our bar of 50%. HSE06's gap of amorphous InGaZnO₄ is 21% under measured ones, and DD-PBE0's and HISS's are 8 to 9% over."], "members": [{"member": "cell 1, site 114", "note": "One of its forms is shallow in r²SCAN.", "r²SCAN": 0.13, "HSE06": 0.33, "DD-PBE0": -0.26, "HISS": -0.59, "HSE06, relaxed": 0.21}, {"member": "cell 2, site 106", "r²SCAN": -0.18, "HSE06": -0.06, "DD-PBE0": -0.66, "HISS": -1.09}, {"member": "cell 3, site 95", "r²SCAN": -0.3, "HSE06": -0.11, "DD-PBE0": -0.7, "HISS": -1.09, "HSE06, relaxed": -0.18}, {"member": "cell 4, site 95", "r²SCAN": 0.68, "HSE06": 0.82, "DD-PBE0": 0.22, "HISS": -0.23, "HSE06, relaxed": 0.72}, {"member": "cell 5, site 146", "r²SCAN": -0.12, "HSE06": -0.06, "DD-PBE0": -0.65, "HISS": -1.18, "HSE06, relaxed": -0.13}, {"member": "cell 6, site 111", "note": "One of its forms is shallow in r²SCAN.", "r²SCAN": 1.15, "HSE06": 1.19, "DD-PBE0": 0.6, "HISS": 0.07, "HSE06, relaxed": 1.11}, {"member": "cell 7, site 121", "r²SCAN": 0.57, "HSE06": 0.7, "DD-PBE0": 0.1, "HISS": -0.38, "HSE06, relaxed": 0.61}, {"member": "cell 8, site 117", "r²SCAN": 0.41, "HSE06": 0.57, "DD-PBE0": -0.03, "HISS": -0.47, "HSE06, relaxed": 0.48}], "agreement": {"margin": 0.05, "all methods": {"on_each_member's_sign": {"agree": 4, "disagree": 4}, "on_each_pair's_order": {"agree": 25, "disagree": 2, "too_close_to_tell": 1}}, "HSE06 against r²SCAN": {"on_each_member's_sign": {"agree": 8, "disagree": 0}, "on_each_pair's_order": {"agree": 25, "disagree": 0, "too_close_to_tell": 3}, "mean_difference": 0.13, "mean_absolute_difference_as_percent_of_the_mean_size": 29.4, "mean_absolute_difference_in_changes_between_members_as_percent_of_their_mean_size": 11.3}, "DD-PBE0 against r²SCAN": {"on_each_member's_sign": {"agree": 6, "disagree": 1, "too_close_to_tell": 1}, "on_each_pair's_order": {"agree": 25, "disagree": 0, "too_close_to_tell": 3}, "mean_difference": -0.465, "mean_absolute_difference_as_percent_of_the_mean_size": 105.1, "mean_absolute_difference_in_changes_between_members_as_percent_of_their_mean_size": 11.3}, "HISS against r²SCAN": {"on_each_member's_sign": {"agree": 4, "disagree": 4}, "on_each_pair's_order": {"agree": 25, "disagree": 2, "too_close_to_tell": 1}, "mean_difference": -0.912, "mean_absolute_difference_as_percent_of_the_mean_size": 206.2, "mean_absolute_difference_in_changes_between_members_as_percent_of_their_mean_size": 24.3}, "HSE06, relaxed against r²SCAN": {"on_each_member's_sign": {"agree": 7, "disagree": 0}, "on_each_pair's_order": {"agree": 20, "disagree": 0, "too_close_to_tell": 1}, "mean_difference": 0.0429, "mean_absolute_difference_as_percent_of_the_mean_size": 11.9, "mean_absolute_difference_in_changes_between_members_as_percent_of_their_mean_size": 10.8}}}]}